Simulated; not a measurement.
{"property": "XPS core-level shifts at a defect", "host": "wurtzite AlN", "formula": "AlN", "space_group": "P6_3mc", "defect": "an interstitial N next to an interstitial N", "symbol": "N_i–N_i(0)", "charge": 0, "series": ["Core-level shifts of the host's atoms around native defects in wurtzite AlN"], "method": "Every value is calculated by DFT, and not measured, in the plane-wave PAW program VASP 6.6.1. The cell has 160 sites, on a lattice from r²SCAN in our DFT code, with one mean-value k-point, a cutoff of 410 eV and the PAW files Al_GW and N. The start is the lowest state of this charge in an earlier search of many sites, shapes and spins, in r²SCAN and HSE06. Its relaxation is in the meta-GGA r²SCAN, as a closed shell. That state's bonds, charges and core levels are used to choose at most three atoms, within 5.5 Å of the defect. On that structure, r²SCAN, the screened hybrid HSE06 and the GGA PBEsol give each one's binding energy as the difference of two total energies (ΔSCF), without and with a whole core hole. Its electron leaves the cell, the valence electrons relax, and the atoms and the other core electrons are held. The hole has no spin, and there is no spin–orbit coupling. Such an energy holds a constant of the PAW file, so only its shift is given, from a reference in the same supercell. Our own code aligns each cell with the perfect one by its far atoms' core levels, and takes out the potential of a charged defect's images, as Kumagai and Oba's point charges (Phys. Rev. B 89, 195205) in the crystal's calculated static permittivity. Bader charges are from critic2, with the smooth valence density summed in the whole density's basins, so they can differ from all-electron ones. The warm-ups start from neutral atoms' density, which in a charged cell draws a harmless warning from VASP's mixer (BRMIX).", "definitions": "A positive shift is to a higher binding energy. It's that between two peaks of one sample, with one Fermi level, in the limit of few defects. A defect that moves the Fermi level also moves all the peaks together, which isn't counted. A charged defect's own potential is counted, with no screening by free carriers or by a nearby defect of the other sign. The initial-state part is from the Kohn–Sham core level in the ground state, and the screening part is the rest, which is negative where the electrons screen the hole better than at the reference. The final state is the one that an SCF with a closed shell reached, and there are no satellites, widths or intensities. Few atoms lie beside a dilute defect, so a shift doesn't show that its peak could be seen. A small v is a vacancy.", "lab_check": "This method missed its lab check, whose mark was a mean miss of 25%. On 36 shifts of a host's atom with one or two known bonds changed, r²SCAN's mean miss was 0.63 eV, or 56% of the measured shifts' mean size (59% in HSE06 and 52% in PBEsol). Of the 34 that were measured at 0.3 eV or more, it gave 33 the right sign and 1 almost no shift, but it gave the smaller shift of Si–H in silicon the wrong sign. All are lines of O, C, Si, Ge or As, so no metal's line was checked, and none was measured at a lone defect in a bulk crystal. They are of the same bond at a surface, at an interface or in a film, where its strain, screening and charge differ. Our shift was too large in 13 of the 14 where our defect was charged (mostly O–H), and too small in 15 of the 22 where it was neutral. On 6 shifts between two forms of a guest, mostly in heavily doped or implanted samples, r²SCAN's mean miss was 2.55 eV (89%), with every sign right. Most of that miss is from two shifts in SiO₂ between forms of opposite charge, which it made about 2.5 times too large.", "known_error": "In our tests in r²SCAN, a cell about twice as large moved 35 shifts at 16 charged defects by a mean 0.02 eV (1.5% of their mean size) and at most 0.08, and 12 shifts at 6 neutral ones by a mean 0.04 eV (6%) and at most 0.15, at a deep defect in silicon. A cutoff of 600 eV with harder PAW files for the light elements moved 20 shifts by a mean 0.01 eV (0.7%). Like atoms' core levels in the perfect cells differ by up to 0.04 eV, and mostly by under 0.01, so a shift of under 0.1 eV means little. Searching 61 defects again, with three times the random moves, found a lower state at 7 of their 183 stable charges (4%).", "notes": ["In our tests on a few gas molecules, the frozen core of this PAW file for Al put two Al 2p shifts a mean 0.15 eV (12%) off all-electron ΔSCF's in PySCF."], "lines": [{"line": "N 1s", "atom": "N2", "which": "part of the defect itself, on no site of N's own or sharing one", "neighbours_in_r²SCAN": "2 N at 1.26 to 1.39 Å and 2 Al at 1.81 to 2.28 Å", "Bader_charge_in_r²SCAN_e": -0.58, "against": "the line of N in the perfect crystal", "shift_eV": {"r²SCAN": 3.71, "HSE06": 3.78, "PBEsol": 3.61}, "agreement_between_methods": "The three methods agree on the sign. They span 0.17 eV, or 5% of their mean size.", "parts_in_r²SCAN_eV": {"initial_state": 3.77, "screening": -0.06}, "alignment_and_images_included_in_r²SCAN_eV": 0.1, "reference_sites_in_r²SCAN": [{"neighbours": "4 Al at 1.89 to 1.90 Å", "Bader_charge_e": -2.4}]}, {"line": "Al 2p", "atom": "Al5", "which": "the Al whose bonds the defect changes most, or one of several such, which is on or near a site of its own, 1.9 Å from the nearest part of the defect", "neighbours_in_r²SCAN": "6 N at 1.86 to 2.31 Å", "Bader_charge_in_r²SCAN_e": 2.41, "against": "the line of Al in the perfect crystal", "shift_eV": {"r²SCAN": 0.2, "HSE06": 0.22, "PBEsol": 0.14}, "agreement_between_methods": "The three methods agree on the sign. They span 0.08 eV, or 43% of their mean size.", "parts_in_r²SCAN_eV": {"initial_state": 0.29, "screening": -0.09}, "alignment_and_images_included_in_r²SCAN_eV": 0.1, "reference_sites_in_r²SCAN": [{"neighbours": "4 N at 1.89 to 1.90 Å", "Bader_charge_e": 2.4}]}, {"line": "N 1s", "atom": "N10", "which": "of the N at and around the defect, the one with the largest negative initial-state shift, which is on or near a site of its own, 2.4 Å from the nearest part of the defect", "neighbours_in_r²SCAN": "4 Al at 1.79 to 1.97 Å", "Bader_charge_in_r²SCAN_e": -2.36, "against": "the line of N in the perfect crystal", "shift_eV": {"r²SCAN": -0.56, "HSE06": -0.53, "PBEsol": -0.52}, "agreement_between_methods": "The three methods agree on the sign. They span 0.04 eV, or 7% of their mean size.", "parts_in_r²SCAN_eV": {"initial_state": -0.57, "screening": 0.01}, "alignment_and_images_included_in_r²SCAN_eV": 0.1, "reference_sites_in_r²SCAN": [{"neighbours": "4 Al at 1.89 to 1.90 Å", "Bader_charge_e": -2.4}]}], "structure_in_r²SCAN": {"shape": "One N lies between the sites, with 1 N at 1.26 Å and 3 Al at 1.88 to 2.30 Å. One N lies 0.86 Å from a 4-fold site of N, with 2 N at 1.26 to 1.39 Å and 2 Al at 1.81 to 2.28 Å. Those two atoms are 1.26 Å apart. Of the host's other atoms, these have drawn apart: N–Al from 1.89 to 2.99 Å.", "largest_force_eV_per_Å": 0.02, "triplet_above_the_closed_shell_at_this_structure_and_k_point_eV": 2.16, "nearest_and_most_shifted_atoms": {"columns": "atom, x, y and z (Å from the defect's middle), Bader charge (e), and initial-state shift (eV; Al 2p and N 1s) from its own site in the perfect crystal, or for one of the defect's own atoms from its reference", "rows": ["N1 -0.338 0.118 -0.518 -0.83 +1.72", "N2 0.338 -0.118 0.519 -0.58 +3.77", "N3 0.833 -1.420 0.478 -1.44 +0.97", "Al4 0.717 1.426 1.385 +2.38 +0.01", "Al5 0.722 -1.033 -1.563 +2.41 +0.29", "Al6 -0.797 1.818 -1.223 +2.42 +0.05", "N7 0.860 0.947 -2.021 -2.15 +0.12", "Al8 -0.869 -1.922 1.202 +2.40 +0.28", "Al9 -2.263 -0.852 -1.325 +2.41 +0.14", "N10 -0.885 2.104 0.726 -2.36 -0.57", "N11 -2.342 -0.880 0.609 -2.35 +0.07", "N12 -0.851 -1.913 -2.060 -2.39 -0.47", "N13 -2.361 0.954 -1.929 -2.37 -0.25", "Al14 -2.329 0.972 1.203 +2.40 +0.16", "Al15 2.437 -1.877 1.222 +2.40 -0.14", "N16 2.326 1.906 0.591 -2.39 +0.28", "Al17 -0.841 3.818 1.245 +2.39 -0.45"]}, "primitive_cell_Å": ["3.1071 0.0000 0.0000", "-1.5536 2.6908 0.0000", "0.0000 0.0000 4.9789"], "supercell_matrix": [[-4, 0, 0], [1, -2, 2], [2, 5, 0]], "nearest_image_Å": 12.4}, "run_times": ["r²SCAN relaxation in VASP, with core levels and a triplet's single point (162 atoms): 726 s on 16 vCPUs (AMD EPYC).", "r²SCAN relaxation of the perfect cell in VASP, with core levels (160 atoms): 205 s on 16 vCPUs (AMD EPYC).", "r²SCAN single point in VASP, and its Bader charges in critic2, 2 runs (160 to 162 atoms): 235 to 245 s each on 16 vCPUs (AMD EPYC).", "r²SCAN single points without a core hole and with each, in VASP, from a semilocal warm-up, 3 runs (160 to 162 atoms): 252 to 869 s each on 16 vCPUs (AMD EPYC, Intel Xeon).", "HSE06 single point without a core hole, in VASP, from a semilocal warm-up, 2 runs (160 to 162 atoms): 627 to 794 s each on 16 vCPUs (AMD EPYC, Intel Xeon).", "HSE06 single point with a core hole, in VASP, from a semilocal warm-up, 5 runs (160 to 162 atoms): 383 to 423 s each on 16 vCPUs (AMD EPYC, Intel Xeon).", "PBEsol single points without a core hole and with each, in VASP, from a semilocal warm-up, 3 runs (160 to 162 atoms): 89 to 190 s each on 16 vCPUs (Intel Xeon).", "PBEsol single point without a core hole, in VASP, from a semilocal warm-up (160 atoms): 59 s on 16 vCPUs (Intel Xeon)."]}